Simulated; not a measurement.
{"formula": "MgWO4", "space_group": "P2/c", "property": "point defect", "of": {"defect": "Li on Mg's site"}, "method": {"name": "r²SCAN supercell at one k-point, searched from several starting structures in PBEsol, corrected for its size, and set against HSE06's band edges", "program": "VASP 6.6.1, with our DFT code for the band edges and the permittivity, and pydefect 0.10.1 for the correction", "known_error": "Twenty-four acceptors' levels were 0.26 eV from measured ones on average, and mostly too deep, and localised holes were up to 0.8 eV too deep; formation energies were 0.5 eV off for Schottky and Frenkel pairs, nearly all in halides, and a like calculation of neutral oxygen vacancies was 0.8 eV off."}, "notes": ["Charges from +3 to −1 were calculated, in a supercell of 96 atoms whose images lie 11.0 Å apart. There, at one mean-value k-point, away from Γ, VASP relaxed 13 defect structures with PBEsol, and then, with r²SCAN, the best at each charge that the defect held. A relaxation stops, often at its first step in the second functional, once it is predicted to gain under 4 meV more in the first or 8 meV in the second, and that gain is counted. One that runs out of steps may have up to 50 meV left. The size correction (after Kumagai and Oba) uses a static permittivity of 10.9 to 18.2 by axis.", "Only the nearest neighbours are listed, so longer bonds may be left out. In such a compound of W, HSE06's gap may be too wide as well as too narrow, and the levels' depths err with it. The edges' error also passes into the formation energies of charged states, and of those with a shallow or localised carrier.", "The remaining notes are on the crystal's structure and ground state.", "In a wide-gap oxide of Ti, V, Nb, Ta, Mo or W, the gap in r²SCAN is typically 0 to 15% below the measured edge of absorption, by our tests."], "caution": "Some of these results are doubtful; see the notes after them.", "structure": {"cell": {"a": 4.685, "b": 5.687, "c": 4.923, "beta": 90.5}, "sites": [["Mg", "2e", 0, 0.1713, 0.25], ["W", "2f", 0.5, 0.6827, 0.25], ["O", "4g", 0.243, 0.1229, 0.5995], ["O", "4g", 0.284, 0.3926, 0.0633]], "relaxed_in": "r²SCAN", "starting_structure": "a measured one from the Crystallography Open Database"}, "values": {"host_band_gap_eV": 4.85, "stable_charges": [0, -1], "further_charges_may_be_stable": true, "transition_levels": [{"charges": "0/-1", "above_valence_band_eV": 1.06, "below_conduction_band_eV": 3.79, "kind": "hole localised at the defect"}], "formation_energy_with_fermi_level_at_valence_band_top_eV": {"+1": 1.98, "0": 1.81, "-1": 2.86}, "formation_energy_with_fermi_level_in_mid_gap_eV": 0.44, "growth_for_these_energies": {"favours_the_defect": "most", "chemical_potentials_from_elements_at_0_K_eV": {"Li": -3.32, "Mg": -5.58}, "in_equilibrium_with": ["O₂ gas at 1000 K and 1 bar", "solid WO₃ from the Materials Project", "solid Li₂MgW₂O₈ from OQMD"]}, "unpaired_electrons": {"0": 1, "-1": 0}, "capture_of_a_carrier": {"charge_before": 0, "captures": "electron", "zero_phonon_line_eV": 3.79, "relaxation_energy_eV": 1.28, "mean_phonon_energy_meV": 56, "huang_rhys_factor": 23.0, "classical_barrier_to_nonradiative_capture_eV": 1.22, "emission_peak_if_radiative_eV": 2.5, "emission_width_at_300_K_eV": 0.71}}, "ground_state": {"method": "r²SCAN", "program": "our DFT code", "energy_above_hull_meV_per_atom": 0, "magnetic_order": "none"}, "notes_on_the_results": {"notes": ["Aligned by the mean electrostatic potential, HSE06's valence-band top lies 0.75 eV below r²SCAN's, and its conduction-band bottom 0.42 eV above r²SCAN's, whose gap is 3.67 eV with the supercell's settings. These values leave out spin–orbit coupling, which narrows the ground state's gap by 0.02 eV. Unless it is said below, a deep level stays put while those edges move, so its depth changes by that edge's shift.", "At the level (0/−1) the hole is localised on a single O (one with 1 Mg and 2 W neighbours). Its energy is taken from the orbital that it empties, in the distorted cell with that orbital filled, since r²SCAN would spread it out, and moves with the valence-band top from r²SCAN to HSE06. It isn't known whether the defect can turn positive, since no starting structure put a second hole into the first one's distortion.", "At a charge of −1, it has 6 O at 2.06 to 2.23 Å, where Mg had 6 O at 2.05 to 2.16 Å. At a charge of 0 the defect has the localised hole. 74% of its orbital is on one O, with 8% on another O nearby. The first O's 2 bonds to W, of 1.92 to 2.13 Å, lengthen by between 0.12 and 0.18 Å, and its bond to Mg, of 2.05 Å, lengthens by 0.03 Å.", "At a charge of +1 it or the atoms near it can rearrange, but the best such structure that was found misses being stable by 0.17 eV where it comes nearest: it has 6 O at 2.01 to 2.24 Å, where Mg had 6 O at 2.05 to 2.16 Å, and one O atom has moved 1.2 Å off its site.", "At a charge of 0 the defect can capture an electron from the conduction-band bottom, which frees 3.79 eV. The atoms then move, by 2.9 amu^½ Å in mass-weighted distance, and give 1.28 eV to phonons, so the emission peaks at 2.50 eV. Of that relaxation, 0.33 eV is the correction for the cell's size, mostly for the ions' polarisation beyond it. The motion and its forces are only those within the cell. By the forces that set off that motion, the phonons' mean energy is 56 meV, and so the Huang–Rhys factor is 23. That makes the band 0.63 eV wide at half its height in the cold, and 0.71 eV at 300 K. The two states' parabolas cross 1.2 eV up, which is the classical barrier to capture without light. Any error in HSE06's gap passes into these energies. Stiff modes rule the phonons' mean energy, so the Huang–Rhys factor is a lower bound. The electron is taken from its band's edge, though by this method it first traps itself in this crystal, by 0.39 eV, which would lower the zero-phonon line by as much. In our tests in GaN, this method's emission peaks were 0.15 to 0.9 eV too low.", "At a charge of +2, r²SCAN's own state would be stable. It is left out, since this method can't put a further hole's energy on the same footing as the trapped first one's, so the defect may well turn positive.", "These further numbers aren't settled. A state at a charge of +2 isn't counted, since this method can't put a further, loosely held hole on the same footing as the trapped first one. If it is counted, then by r²SCAN's own states, at +3, +2, +1 and −1, without the trapped one, (+2/−1) lies 0.49 eV above the valence-band top.", "By this method a hole also traps itself in the perfect crystal, by 0.71 eV, so no more than the rest of its depth binds it to the defect.", "O₂ is taken as no richer than at 1000 K and 1 bar, and all else is at 0 K. With the Fermi level less than 1.98 eV below the conduction-band bottom its energy is below zero, so it would form until it had pushed the Fermi level back.", "The remaining notes are on the crystal's structure and ground state.", "Only estimates put some other structures of this formula higher, so one may still be lower. They rest partly on a stored DFT result in our DFT code's r²SCAN, and partly on a structure that a learned potential relaxed, and DFT didn't."]}, "run_times": {"this_property": ["Our DFT code, r²SCAN single point (12 atoms, 72 k-points): 5 s on 4 vCPUs (AMD EPYC).", "Our DFT code, HSE06 single point with band energies (12 atoms, 48 k-points, bands at 4 k-points): 36 s on 16 vCPUs (AMD EPYC).", "Our DFT code, r²SCAN single point with band energies (12 atoms, 160 k-points, bands at 4 k-points): 8 s on 4 vCPUs (AMD EPYC).", "Our DFT code, r²SCAN DFPT Γ-point phonons, permittivity and Born charges with their ground state (12 atoms, 72 k-points, further k-points of its own for the field's response): 18 s on 16 vCPUs (AMD EPYC).", "pydefect, finite-size charge corrections, 22 runs: 2 to 5 s each on 4 vCPUs, summing to 58 s.", "Its runs, timed or not, include those on the perfect crystal, and any on an element, but not those behind its hull of competing phases."]}}